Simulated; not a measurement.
{"formula": "LiCuVO4", "space_group": "Imma", "property": "Bader charges", "method": {"name": "r²SCAN+U (U = 3 eV on Cu and 1 eV on V), with Bader's analysis of the density", "program": "our DFT code", "known_error": "In our tests on over 100 crystals, our DFT code's and VASP's mean charges of an element differed by 0.01 e in the median, and by about 0.3 e at most, in perchlorates, where our DFT code's match a calculation with all the electrons."}, "notes": ["Sites are numbered by element in the order of the structure's list, and are given only where an element's atoms differ by 0.05 e or more.", "A Bader charge is not an oxidation state: in a salt it's usually smaller, and in an alloy it also counts how the atoms share the space.", "Our own script averages the atoms' charges, and gives any maximum of the density on a bond between two like atoms of a non-metal or metalloid to those atoms.", "The remaining notes are on the crystal's structure and ground state.", "In our tests on ten oxides and oxychlorides of divalent Cu, the gap in r²SCAN with a U missed measured ones by 0.4 eV on average, and was from 1.0 too narrow to 0.4 too wide.", "r²SCAN+U can choose the wrong magnetic order, or give one to a crystal that really has none."], "caution": "The crystal's structure or ground state is in some doubt; see the notes after the results.", "structure": {"cell": {"a": 5.647, "b": 5.76, "c": 8.74}, "sites": [["Li", "4c", 0.25, 0.25, 0.25], ["Cu", "4a", 0, 0, 0], ["V", "4e", 0, 0.25, 0.6167], ["O", "8h", 0, 0.0142, 0.7273], ["O", "8i", 0.2378, 0.25, -0.0008]], "relaxed_in": "r²SCAN+U (U = 3 eV on Cu and 1 eV on V)", "starting_structure": "a measured one from the Crystallography Open Database"}, "values": {"mean_charges_e": {"Li": 0.91, "Cu": 1.27, "V": 2.27, "O": -1.11}, "charges_of_unlike_sites_e": {"O1": -1.08, "O2": -1.15}, "mean_basin_volumes_Å3": {"Li": 3.0, "Cu": 9.0, "V": 7.4, "O": 12.9}}, "ground_state": {"method": "r²SCAN+U", "program": "our DFT code", "energy_above_hull_meV_per_atom": 1, "magnetic_order": "antiferromagnetic"}, "notes_on_the_results": {"notes": ["The remaining notes are on the crystal's structure and ground state.", "Learned potentials relaxed some other structures of this formula and put them higher, and DFT didn't calculate them, so one may still be lower."]}, "run_times": {"this_property": ["Our DFT code, r²SCAN+U single point with Bader charges (28 atoms, 160 k-points, spin-polarised): 77 s on 16 vCPUs (AMD EPYC)."]}}